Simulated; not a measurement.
{"series": "infrared bands: on bare monoclinic HfO₂(-111): MCl₄ dissociates at its bond to Cl", "what_changes": "the central atom M", "about": "These values are gathered from the members' own records, and the series may have further members that aren't given here. A pair of members is compared in the methods that have both. The methods disagree on it if two put it in opposite orders, each by more than any stated margin, and it's otherwise too close to tell if one is within that margin. Signs are counted likewise. A percentage is null where the mean size is within the margin. Agreement between methods doesn't show that they're right.", "quantities": [{"quantity": "the harmonic wavenumber of the highest heavy-atom stretch of O on two A and M, after the step, in cm⁻¹", "methods_and_checks": ["Plane-wave PAW DFT on slabs in VASP 6.6.1, with each method's force constants at its own minimum, for the atoms around the named group alone. In the quantity's name, M stands for an added group's central atom, A for one of the face's own atoms other than C, N, O or a chalcogen, and Hal for a halogen. A mean is over r²SCAN+rVV10's modes of that motion, by our code's assignment, whatever their phase or intensity, so neither it nor a highest mode need be where a member's band peaks. The other methods' modes are matched to those. Anharmonicity, which these values lack, lowers a stretch of H by about 4%, or more if it's hydrogen-bonded. Against 27 measured bands of groups on oxides and nitrides, mostly as powders or films, r²SCAN+rVV10's wavenumbers (with anharmonicity for stretches of H, and otherwise harmonic) are a median 1.5% off, or 27 cm⁻¹, with 11 too high. 25 are within 6%, and the worst is 9% off. Of 24 differences of 20 cm⁻¹ or more between like bands, 19 have the right sign, and their median error is 60%. 2 more measured bands couldn't be matched with a calculated one. 1 hadn't finished, and couldn't turn the verdict. That missed our marks, which were a median of 2.5%, nine in ten within 6%, four signs in five, and differences to 50%."], "members": [{"member": "Hf", "note": "Here it's the highest heavy-atom stretch of O on three Hf. Its own record lists a doubt.", "r²SCAN+rVV10": 698.0, "rev-vdW-DF2": 678.0, "PBEsol": 681.0}, {"member": "Si", "note": "Here it's the highest heavy-atom stretch of O on two Hf and Si.", "r²SCAN+rVV10": 971.0, "rev-vdW-DF2": 933.0, "PBEsol": 943.0}], "agreement": {"margin": 10.0, "all methods": {"on_each_member's_sign": {"agree": 2, "disagree": 0}, "on_each_pair's_order": {"agree": 1, "disagree": 0}}, "rev-vdW-DF2 against r²SCAN+rVV10": {"on_each_member's_sign": {"agree": 2, "disagree": 0}, "on_each_pair's_order": {"agree": 1, "disagree": 0}, "mean_difference": -29.0, "mean_absolute_difference_as_percent_of_the_mean_size": 3.5, "mean_absolute_difference_in_changes_between_members_as_percent_of_their_mean_size": 6.6}, "PBEsol against r²SCAN+rVV10": {"on_each_member's_sign": {"agree": 2, "disagree": 0}, "on_each_pair's_order": {"agree": 1, "disagree": 0}, "mean_difference": -22.5, "mean_absolute_difference_as_percent_of_the_mean_size": 2.7, "mean_absolute_difference_in_changes_between_members_as_percent_of_their_mean_size": 4.0}}}, {"quantity": "the harmonic wavenumber of the highest heavy-atom stretch of Hal on M, after the step, in cm⁻¹", "methods_and_checks": ["Plane-wave PAW DFT on slabs in VASP 6.6.1, with each method's force constants at its own minimum, for the atoms around the named group alone. In the quantity's name, M stands for an added group's central atom, A for one of the face's own atoms other than C, N, O or a chalcogen, and Hal for a halogen. A mean is over r²SCAN+rVV10's modes of that motion, by our code's assignment, whatever their phase or intensity, so neither it nor a highest mode need be where a member's band peaks. The other methods' modes are matched to those. Anharmonicity, which these values lack, lowers a stretch of H by about 4%, or more if it's hydrogen-bonded. Against 27 measured bands of groups on oxides and nitrides, mostly as powders or films, r²SCAN+rVV10's wavenumbers (with anharmonicity for stretches of H, and otherwise harmonic) are a median 1.5% off, or 27 cm⁻¹, with 11 too high. 25 are within 6%, and the worst is 9% off. Of 24 differences of 20 cm⁻¹ or more between like bands, 19 have the right sign, and their median error is 60%. 2 more measured bands couldn't be matched with a calculated one. 1 hadn't finished, and couldn't turn the verdict. That missed our marks, which were a median of 2.5%, nine in ten within 6%, four signs in five, and differences to 50%."], "members": [{"member": "Hf", "note": "Here it's the highest heavy-atom stretch of Cl on Hf. Its own record lists a doubt.", "r²SCAN+rVV10": 398.0, "rev-vdW-DF2": 389.0, "PBEsol": 394.0}, {"member": "Si", "note": "Here it's the highest heavy-atom stretch of Cl on Si.", "r²SCAN+rVV10": 620.0, "rev-vdW-DF2": 599.0, "PBEsol": 609.0}], "agreement": {"margin": 10.0, "all methods": {"on_each_member's_sign": {"agree": 2, "disagree": 0}, "on_each_pair's_order": {"agree": 1, "disagree": 0}}, "rev-vdW-DF2 against r²SCAN+rVV10": {"on_each_member's_sign": {"agree": 2, "disagree": 0}, "on_each_pair's_order": {"agree": 1, "disagree": 0}, "mean_difference": -15.0, "mean_absolute_difference_as_percent_of_the_mean_size": 2.9, "mean_absolute_difference_in_changes_between_members_as_percent_of_their_mean_size": 5.4}, "PBEsol against r²SCAN+rVV10": {"on_each_member's_sign": {"agree": 2, "disagree": 0}, "on_each_pair's_order": {"agree": 1, "disagree": 0}, "mean_difference": -7.5, "mean_absolute_difference_as_percent_of_the_mean_size": 1.5, "mean_absolute_difference_in_changes_between_members_as_percent_of_their_mean_size": 3.2}}}]}